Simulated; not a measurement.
{"fragment": "SiI3OC(CH3)(CHC(CH3)(O))", "formula": "SiC5H7O2I3", "face": "CoSi(100)", "about": "Part of a network of reactions for the thermal atomic layer deposition of CoSi on itself. The slab was cut from the crystal at rev-vdW-DF2's lattice (a = 4.419 Å), and is 7.5 Å thick, with its lowest 50% of atoms held and Co and Si outermost. In rev-vdW-DF2 it had the lowest surface energy, by only 1 to 3%, of 29 endings of 6 low-index faces that aren't polar, each in its smallest cell, at chemical potentials midway between those of the film's equilibria with its two neighbouring solids. In rev-vdW-DF2's tests of this slab with Cl, CO and an adatom, a finer k-mesh than the energies' moved an energy of adsorption by up to 0.008 eV (0.5%), a wider cell (where the site was the same) by 0.005 eV (0.3%), and more held layers by 0.01 eV (0.7%), where the percentages are of those energies' mean size. The clean slab has no moment in rev-vdW-DF2, but r²SCAN+rVV10 has a magnetic state that is 20 meV an atom lower, which isn't used.", "method": "Plane-wave PAW DFT. rev-vdW-DF2 made the structures and vibrations, from starts that learned potentials proposed, and r²SCAN+rVV10, optB88-vdW and RPBE are single points on those structures. optB88-vdW is close kin to rev-vdW-DF2, so their agreement shows little, and RPBE has no dispersion, so it binds large fragments too weakly. A star marks what is adsorbed. Each fragment is alone in its cell on a clean face, where a film that grows is crowded and rough. Energies are electronic, with no zero-point energy unless they say so. The slab is Co64Si64, with its lowest 64 atoms held, in a cell of 1.56 nm² by 25 Å, with a dipole correction. Its k-mesh is 2×2 shifted for structures and 2×2 shifted for energies, which are extrapolated from a Gaussian smearing of 0.2 eV. Each energy had a search for lower electronic states. rev-vdW-DF2's also tested for a magnet, and the other methods have spin only where it found one. Free molecules and solids were relaxed in rev-vdW-DF2 too, in cells and meshes of their own, and each method has one cutoff for them and the slab. Atoms count as bonded within 1.22 times the sum of their covalent radii plus 0.1 Å, and hollows of different stacking aren't told apart. Wavenumbers are with the slab held still, so by the reduced mass the stretch of a bond to one of its atoms is too low, by up to about half where that atom is much the lighter.", "search": "The learned potential PET-MAD relaxed 112 starts, which were made by bringing the free molecule down onto the face, so a form that lies behind a barrier isn't among them. It then tried 96 changes to the lowest. Another learned potential relaxed 144 more starts. DFT relaxed 4 of the proposed structures.", "known_errors": ["Against 9 binding energies of H, O and small molecules on Ru, Rh and Ir, derived from measurements, the mean absolute error was 0.33 eV (29% of the mean size) in rev-vdW-DF2, 0.49 (43%) in r²SCAN+rVV10, 0.33 (29%) in optB88-vdW and 0.29 (25%) in RPBE. In rev-vdW-DF2, all of them were too strong. RPBE's error is mostly that of NH₃ and two alkanes, which it binds too weakly or not at all. In rev-vdW-DF2, 7 differences between them of over 0.2 eV (0.61 on average) were 25% off, and 100% had the right sign. So rev-vdW-DF2 missed our pass mark (0.2 eV and 25%, with differences under 50% off and 85% right in sign). Trends between faces are barely tested. No measured case had a halogen, a precursor or a large ligand, or was on Mo or a compound.", "A random 75 early fragments were searched again, about three times as hard and from another seed. In rev-vdW-DF2 that found a state over 0.1 eV lower (3% of a mean formation energy) in 6 of them, by at most 0.8 eV. The larger ones among them had had about 50 to 65 starts on PET-MAD, where later ones have 112."], "first_starts_that_became_something_else_on_PET-MAD": {"cyclo[C(CH3)CHC(CH3)OSiI3O]*": 4, "cyclo[C(CH3)CHC(CH3)OSiI2O]* + I*": 3, "cyclo[C(CH3)CHC(CH3)OSiIO]* + 2 I*": 2}, "adsorption_energy_eV": {"reaction": "SiI3OC(CH3)(CHC(CH3)(O))(g) → SiI3OC(CH3)(CHC(CH3)(O))*", "rev-vdW-DF2": -2.78, "r²SCAN+rVV10": -3.0, "optB88-vdW": -2.83, "RPBE": -0.33, "range": "2.67 eV, 119% of their mean size (0.22 eV without RPBE)", "signs": "agree"}, "formation_energy_eV": {"reaction": "5 CH4(g) + 2 H2O(g) + SiH4(g) + 3 HI(g) → SiI3OC(CH3)(CHC(CH3)(O))* + 12 H2(g)", "rev-vdW-DF2": 0.13, "r²SCAN+rVV10": 0.49, "optB88-vdW": -0.13, "RPBE": 4.1, "range": "4.23 eV, 349% of their mean size (0.62 eV without RPBE)", "signs": "differ"}, "desorption": {"about": "Whole, by detailed balance with an ideal gas, assuming that every collision sticks with no barrier, on 15 sites a nm². It may react sooner. The adsorbate's atoms vibrate harmonically on a rigid slab, with imaginary modes and those under 50 cm⁻¹ raised to that, which understates the entropy of what is loosely bound.", "°C": [200, 300, 400], "rev-vdW-DF2_zero_point_change_on_adsorbing_eV": -0.05, "free_energy_of_adsorption_at_10_Pa_eV": {"rev-vdW-DF2": [-1.2, -0.87, -0.54], "r²SCAN+rVV10": [-1.43, -1.1, -0.77], "optB88-vdW": [-1.25, -0.92, -0.59]}, "log10_rate_constant_per_s": {"rev-vdW-DF2": [-9.3, -4.1, -0.6], "r²SCAN+rVV10": [-11.7, -6.1, -2.3], "optB88-vdW": [-9.8, -4.6, -0.9], "range": [2.4, 2.0, 1.7]}, "unbound_at_this_structure_or_too_weakly_bound_for_a_rate_in": ["RPBE"]}, "in_rev-vdW-DF2": {"bonded": "C to 1 Co (×2); O to 1 Si; I to 1 Co (×2)", "bonds_to_the_slab_Å": {"C5–Co(s)": [2.07], "O6–Si(s)": [1.72], "C7–Co(s)": [2.19], "I16–Co(s)": [2.59], "I17–Co(s)": [2.59]}, "own_bonds_Å": {"C1–C5": 1.51, "C5–O6": 1.41, "C5–C7": 1.45, "C7–C9": 1.39, "C9–C10": 1.47, "C9–O14": 1.36, "O14–Si15": 1.65, "Si15–I16": 2.56, "Si15–I17": 2.52, "Si15–I18": 2.48}, "bader_charge_e": -0.85, "bader_charges_e": {"C1": 0.03, "C5": 0.38, "O6": -1.3, "C7": -0.08, "C9": 0.52, "C10": 0.01, "O14": -1.39, "Si15": 1.73, "I16": -0.27, "I17": -0.23, "I18": -0.4}, "work_function_eV": {"clean": 4.79, "with_it": 4.19}, "d_band_centre_of_the_bonded_atoms_when_clean_eV": -1.05, "largest_move_of_a_slab_atom_Å": 0.26, "wavenumbers_cm-1": "24 27 36 49 58 66 77 93 96 107 130 147 158 206 217 221 239 253 296 326 346 355 387 410 446 514 608 630 661 816 833 918 960 990 1000 1015 1080 1182 1225 1286 1308 1343 1351 1392 1410 1418 1502 2457 2861 2941 2972 3008 3048 3070", "poses_and_their_eV_above_it_on_the_structures_mesh": [["C to 1 Co (×2); O to 1 Si; I to 1 Co (×2)", 0.0], ["O to 1 Si; C to 1 Co (×2); I to 1 Co (×2)", 0.09], ["O to 1 Si; C to 1 Co (×2); I to 1 Co (×2)", 0.15], ["O to 1 Co; C to 1 Co (×2); O to 1 Si; I to 1 Co (×2)", 0.47]], "structure_Å": "C1 0.00 0.00 2.61; H2 0.83 -0.71 2.71; H3 -0.81 -0.49 2.03; H4 -0.41 0.24 3.60; C5 0.43 1.29 1.95; O6 -0.65 2.19 1.86; C7 1.74 1.79 2.31; H8 2.47 1.03 2.60; C9 2.19 3.09 2.54; C10 3.58 3.43 2.86; H11 4.19 2.55 3.11; H12 3.65 4.18 3.66; H13 4.04 3.91 1.94; O14 1.38 4.17 2.35; Si15 0.62 5.28 3.30; I16 1.55 7.57 2.63; I17 -1.79 5.23 2.55; I18 1.00 4.81 5.71; Co(s) 1.49 1.43 0.17; Si(s) -0.74 2.58 0.19; Co(s) 1.40 7.69 0.05; Co(s) -1.74 4.69 0.02"}, "run_times": ["a search for a fragment's poses with the learned potential PET-MAD (146 atoms): 1,893 s on 16 vCPUs (AMD EPYC).", "relaxations with a learned potential, and not DFT (146 atoms): 60 s on one shared H100.", "rev-vdW-DF2 relaxation of a slab, 5 runs (128 to 146 atoms): 64 to 1,093 s each on 16 vCPUs (AMD EPYC, Intel Xeon).", "rev-vdW-DF2 single point on a slab, with a search for lower electronic states, 3 runs (128 to 146 atoms): 55 to 3,245 s each on 16 vCPUs (AMD EPYC).", "r²SCAN+rVV10 single point on a slab, with a search for lower electronic states, 2 runs (128 to 146 atoms): 196 to 651 s each on 16 vCPUs (AMD EPYC, Intel Xeon).", "optB88-vdW single point on a slab, with a search for lower electronic states, 2 runs (128 to 146 atoms): 63 to 64 s each on 16 vCPUs (AMD EPYC).", "RPBE single point on a slab, with a search for lower electronic states, 2 runs (128 to 146 atoms): 44 to 65 s each on 16 vCPUs (AMD EPYC).", "rev-vdW-DF2 force constants of an adsorbate by finite differences in the DFT code, 3 runs (146 atoms): 1,069 to 2,619 s each on 16 vCPUs (AMD EPYC, Intel Xeon)."]}